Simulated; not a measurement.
{"formula": "SrAgSnTe3", "space_group": "P2_1/m", "property": "Mössbauer parameters", "of": {"nucleus": "119Sn"}, "method": {"name": "r²SCAN+rVV10", "program": "dft", "known_error": "In our tests its isomer shifts missed 27 measured ones by 0.12 mm/s on average, and its splittings were typically a quarter off, and too large for tin(II)."}, "notes": ["The parameters are for atoms at rest. Velocities are for the γ ray of 23.87 keV. The splitting has the sign of eQVzz, for the excited level's tabulated quadrupole moment Q of −132 mb (Stone, IAEA, INDC(NDS)-0833, 2021).", "The isomer shift is against CaSnO₃ or SnO₂, from the density at the nucleus by a straight line that is fitted to the measured shifts of 27 sites. How well it ranks similar crystals hasn't been tested.", "Spin–orbit coupling is left out, which can move the gradients at and beside Sn and Te. In our tests it moved some heavy elements' by next to nothing, and Bi's in Bi₂Se₃ by over half."], "structure": {"cell": {"a": 8.966, "b": 4.455, "c": 9.561, "beta": 103.2}, "sites": [["Ag", "2e", 0.07, 0.25, 0.0778], ["Sr", "2e", 0.1774, 0.25, 0.7498], ["Sn", "2e", 0.6617, 0.25, 0.6435], ["Te", "2e", 0.1091, 0.25, 0.3816], ["Te", "2e", 0.5681, 0.25, 0.321], ["Te", "2e", 0.7422, 0.25, 0.9707]], "relaxed_in": "r²SCAN+rVV10", "starting_structure": "a calculated one from the Alexandria database"}, "values": {"sites": {"Sn": {"isomer_shift_mm_per_s": 2.92, "quadrupole_splitting_mm_per_s": 0.5, "Vzz_1e21_V_per_m2": -5.98, "asymmetry": 0.19, "Vzz_axis": "towards a neighbouring Te"}}}, "ground_state": {"method": "r²SCAN+rVV10", "program": "dft", "energy_above_hull_meV_per_atom": 85, "magnetic_order": "none"}, "notes_on_the_results": {"notes": ["By Löwdin's projections, Sn's valence shell holds 1.70 s and 2.03 p electrons, of which the p orbital along the axis of Vzz holds 0.71 electrons, and the two across it 0.66 each on average. These counts move charge from anions to cations, so they compare only between sites with like neighbours, and to about 0.03 electron. In our tests an imbalance of under 0.2 electron followed the gradient poorly. In a few test crystals an s electron was worth about +3.6 mm/s of shift, and a p electron −0.4."]}, "run_times": {"this_property": ["r²SCAN+rVV10 single point with electric field gradients, 2 runs (12 atoms): 33 s (490 k-points) and 37 s (252 k-points) on 16 vCPUs.", "r²SCAN+rVV10 single point (12 atoms, 252 k-points): 28 s on 16 vCPUs (AMD EPYC).", "Together these used 26 vCPU-minutes."]}}